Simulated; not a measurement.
{"formula": "Sc5ZrSb6", "space_group": "C2/m", "property": "optical response and colour of a metal", "method": {"name": "r²SCAN+rVV10", "program": "dft", "known_error": "In our tests on 21 metals, its reflectance near 633 nm missed the measured one by 4 percentage points in the median, but by 19 to 28 in copper, TiN and AuAl₂, and in an earlier test by 38 in VN."}, "notes": ["The spectrum is that of independent particles, without local fields or spin–orbit coupling. The free electrons' damping isn't calculated, but taken as 0.1 eV. The transitions between bands are smeared by 0.1 eV, and their lifetimes, which would smooth peaks and dips, are left out.", "A reflectance is a flat surface's at normal incidence, and the colour is that of its mirror reflection in daylight. They and ε are means over polarisations. The film is free-standing and has that mean ε, and the sunlight is AM1.5G. The sphere is far smaller than the wavelength, and a value for a range is a mean over photon energy.", "The lowest plasmon is taken as the first energy at which ε₁ rises through zero with an ε₂ under 2, or under 5 if that zero is sharp. The strongest peak of energy loss can lie far higher. Over 8 eV ε₁ often grazes zero, so the plasmon can be many eV wide, and another zero could have counted. Its energy hasn't been tested against measurement."], "structure": {"cell": {"a": 7.159, "b": 12.407, "c": 7.16, "beta": 109.43}, "sites": [["Sc", "2a", 0, 0, 0], ["Sc", "4g", 0, 0.3336, 0], ["Sc", "4h", 0, 0.1666, 0.5], ["Zr", "2d", 0, 0.5, 0.5], ["Sb", "4i", 0.2498, 0, 0.7502], ["Sb", "8j", 0.2496, 0.1669, 0.2496]], "relaxed_in": "r²SCAN+rVV10", "starting_structure": "a calculated one from the Alexandria database"}, "values": {"unscreened_plasma_energy_of_free_electrons_eV": 3.28, "least_unscreened_plasma_energy_over_polarisations_eV": 3.21, "polarisation_of_plasmon_and_onset": "none, as they are those of the mean ε", "lowest_plasmon_eV": 15.88, "interband_onset_eV": null, "reflectance_percent": {"450 nm": 45, "550 nm": 44, "633 nm": 45, "650 nm": 45}, "permittivity_at_633_nm": {"ε1": 8.7, "ε2": 16}, "interband_ε2": {"0.5 eV": 7.9, "0.75 eV": 12, "1 eV": 11, "1.25 eV": 12, "1.5 eV": 13, "2 eV": 16, "3 eV": 14, "5 eV": 7.5}, "colour_CIELAB": {"L*": 72, "a*": 1, "b*": 0, "C*": 1}, "sunlight_absorbed_by_an_opaque_piece_percent": 56, "daylight_through_a_10_nm_film_percent": 28, "width_of_hyperbolic_range_eV": 0.0, "absorption_of_a_small_sphere_in_water_um2_per_um3": {"400 to 700 nm": 13, "700 to 1350 nm": 5.3}, "mean_interband_ε2_from_800_to_2500_nm": 11}, "ground_state": {"method": "r²SCAN+rVV10", "program": "dft", "energy_above_hull_meV_per_atom": 9, "magnetic_order": "none"}, "notes_on_the_results": {"notes": ["The free electrons' plasma energy is 3.28 eV (3.3 nearly perpendicular to the bc plane, 3.3 at 8° from c and 3.2 along b). The mean ε₁ first rises through zero at 0.72 eV, but with an ε₂ of 14 that is too damped to count as a plasmon. The lowest zero that is sharp, or has little loss, is the plasmon at 15.88 eV.", "Up to 8 eV, the mean ε₂ of the transitions between bands has local peaks of 16 at 2.0 eV, 8.1 at 6.3 eV and 5.8 at 7.5 eV. It is already over 1 at 0.3 eV, the lowest energy that is looked at, so no onset is given. A clear window, in which it stays under 1 just above the plasmon, is looked for only where the plasmon lies under 5 eV.", "The absorption of a small sphere of it in water has no strong, clear peak between 0.5 and 5 eV, but rises to 67 μm² per μm³ by 5 eV. The sphere's plasmon needs ε₁ near −3.5 and a small ε₂."]}, "run_times": {"this_property": ["r²SCAN+rVV10 single point with independent-particle optics (12 atoms, 6×6×6 k-mesh, 194 bands, k·p interpolation between the k-points): 1.8 min on 16 vCPUs (AMD EPYC)."]}}